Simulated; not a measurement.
{"material": "amorphous Fe₈₃B₁₂P₅", "nominal_atomic_percent": {"B": 12.0, "Fe": 83.0, "P": 5.0}, "how_its_cells_were_made": "The learned potential PET-OMat-S 1.0 cooled 4 melts of about 100 atoms (starting temperature 2300 to 2700 K) at 64 to 73 K/ps, with its pressure corrected to DFT's, to 45% of their starting temperature, and then to 300 K in a few ps. VASP, in r²SCAN at one k-point, with collinear spin from a ferromagnetic start, then relaxed each glass's atoms and volume at 0 K. So fast a quench leaves more disorder than a real glass has, and the composition may really crystallise or unmix.", "cell": "Number 3 of 4. One cell's values scatter about the glass's.", "atoms_in_the_cell": {"B": 13, "Fe": 85, "P": 5}, "structure": {"method": "A learned potential's quench, relaxed in r²SCAN by VASP.", "cubic_cell_side_angstrom": 10.464, "positions_angstrom": {"B": [[1.05, 6.0, 1.52], [6.96, 4.39, 10.07], [8.15, 1.37, 0.13], [8.6, 0.17, 4.0], [6.69, 8.2, 1.13], [4.3, 0.82, 3.48], [9.14, 7.39, 9.43], [5.8, 6.28, 4.52], [6.03, 7.52, 8.46], [1.96, 6.01, 8.64], [3.83, 5.03, 1.16], [8.75, 8.42, 6.33], [7.87, 3.27, 2.84]], "Fe": [[5.06, 8.67, 10.2], [5.13, 2.07, 5.16], [6.48, 1.04, 6.77], [9.59, 8.95, 4.52], [2.75, 3.22, 6.22], [0.3, 0.49, 9.05], [1.88, 2.13, 0.14], [6.77, 6.8, 2.75], [0.4, 6.31, 10.14], [10.17, 1.63, 0.81], [2.58, 5.27, 4.56], [0.55, 8.09, 2.04], [8.8, 5.2, 9.58], [4.74, 4.86, 5.74], [5.85, 2.26, 2.72], [2.99, 8.7, 0.87], [8.07, 0.55, 8.76], [5.38, 7.18, 6.47], [6.24, 4.52, 1.6], [7.95, 7.04, 7.71], [2.08, 4.24, 2.21], [2.64, 4.3, 9.86], [5.19, 8.96, 2.55], [2.87, 10.4, 9.28], [2.76, 6.57, 6.61], [8.32, 3.32, 0.76], [1.45, 7.49, 4.58], [9.12, 4.01, 4.87], [1.42, 10.38, 0.93], [9.16, 9.87, 0.5], [10.31, 0.02, 2.7], [4.14, 7.47, 4.39], [4.42, 8.9, 7.86], [5.59, 0.39, 9.08], [7.79, 2.02, 4.59], [8.79, 0.05, 6.19], [9.54, 2.67, 9.13], [9.36, 9.11, 8.23], [6.54, 4.26, 4.03], [2.87, 9.04, 6.07], [0.51, 8.65, 9.98], [9.57, 6.65, 5.52], [6.78, 6.51, 10.24], [8.18, 1.26, 2.23], [7.36, 5.79, 5.68], [0.75, 5.03, 6.05], [2.76, 1.04, 4.92], [0.69, 4.33, 8.5], [4.88, 6.81, 1.22], [8.59, 5.16, 2.23], [10.44, 6.68, 7.85], [6.4, 5.26, 8.05], [0.34, 2.61, 6.76], [0.35, 5.48, 3.41], [6.86, 9.18, 7.18], [3.98, 3.02, 1.4], [8.96, 4.59, 7.26], [7.04, 8.21, 4.86], [2.88, 9.55, 3.23], [2.68, 6.82, 2.57], [0.2, 4.13, 0.62], [7.08, 2.88, 8.67], [2.24, 8.09, 8.53], [8.03, 9.07, 2.59], [2.0, 1.58, 2.61], [1.44, 0.44, 6.9], [6.63, 10.37, 0.92], [4.07, 2.12, 9.6], [8.83, 7.33, 1.01], [7.38, 8.75, 9.58], [3.6, 3.11, 3.83], [4.89, 9.82, 5.24], [6.18, 2.26, 0.33], [6.84, 3.54, 6.3], [6.47, 0.16, 3.77], [4.98, 4.46, 9.93], [9.99, 2.98, 2.81], [3.96, 0.89, 7.16], [4.77, 3.23, 7.64], [4.21, 6.42, 8.67], [4.53, 5.21, 3.13], [0.5, 8.64, 6.59], [2.7, 6.51, 0.16], [4.12, 0.51, 1.18], [10.34, 1.37, 4.69]], "P": [[2.11, 2.24, 8.31], [1.22, 3.32, 4.37], [8.58, 2.21, 6.94], [9.07, 7.12, 3.36], [1.15, 9.88, 4.69]]}}, "density": {"method": "The volume that VASP's r²SCAN gave after the learned potential's quench.", "known_error": "Against 31 measured amorphous metals it was 3% high on average, and its root-mean-square error in a change was 9%.", "g_per_cm3": 7.31}}